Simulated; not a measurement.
{"formula": "SrAl2Se4", "space_group": "Cccm", "property": "Seebeck coefficient against doping and temperature", "of": {"carriers": "holes"}, "method": {"name": "Boltzmann equation at a constant relaxation time, on r²SCAN's bands with spin–orbit coupling and without rVV10", "program": "The DFT code and BoltzTraP2 26.3.1", "known_error": "In our only tests with gaps over 1 eV in r²SCAN, on three oxides and TiCoSb, whose gaps reach 2.2 eV, it fell short of all 14 measured coefficients, typically by a third. Our checks add no k-points between the lines that a note describes, so a value can occasionally be off by several times what they show, above all where many bands cross near an edge, as in a supercell."}, "notes": ["Each mass is that of one parabolic band with as many holes and the same conductivity or Seebeck coefficient.", "The values without an axis are for grains of all orientations side by side.", "While one sign of carrier conducts, the coefficient depends on how the relaxation time changes with energy, and not on its length. The second set of values has scattering in proportion to the density of states, which in doped crystals missed measurements by more, nearly always falling short, and sometimes had the wrong sign.", "The highest power factor is sought among the dopings of 10¹⁷ to 10²¹ per cm³ that give the coefficient the carriers' own sign, and leave the Fermi level within 0.5 eV of the gap.", "Doping only moves the Fermi level in the static crystal's bands, which is crude at 10²¹ per cm³. Phonon drag and polarons are left out, and whether the crystal can be so doped or so heated isn't calculated.", "The remaining notes are on the crystal's structure and ground state.", "The gap in r²SCAN+rVV10 is typically 20 to 30% too narrow, by our tests."], "values": {"net_doping_per_cm3": [1e+18, 1e+19, 1e+20, 1e+21], "seebeck_coefficient_microvolt_per_K": {"300 K": [623, 426, 233, 71], "600 K": [702, 504, 307, 122], "900 K": [743, 544, 347, 154]}, "seebeck_coefficient_with_scattering_by_density_of_states_microvolt_per_K": {"300 K": [575, 378, 192, 49], "600 K": [662, 464, 268, 87], "900 K": [704, 506, 308, 116]}, "seebeck_coefficient_by_axis_microvolt_per_K": {"a": {"300 K": [635, 438, 244, 78], "600 K": [715, 516, 319, 132], "900 K": [755, 557, 359, 165]}, "b": {"300 K": [599, 401, 211, 59], "600 K": [682, 484, 288, 107], "900 K": [725, 527, 330, 140]}, "c": {"300 K": [665, 466, 265, 79], "600 K": [721, 523, 324, 128], "900 K": [753, 554, 356, 158]}}, "conductivity_over_relaxation_time_1e18_per_ohm_m_s": {"300 K": [0.025, 0.25, 2.5, 22], "600 K": [0.022, 0.22, 2.2, 19], "900 K": [0.019, 0.19, 1.9, 17]}, "conductivity_over_relaxation_time_by_axis_1e18_per_ohm_m_s": {"a": {"300 K": [0.02, 0.2, 2.0, 20], "600 K": [0.019, 0.19, 1.9, 18], "900 K": [0.018, 0.18, 1.8, 16]}, "b": {"300 K": [0.039, 0.39, 3.6, 25], "600 K": [0.028, 0.28, 2.8, 22], "900 K": [0.022, 0.22, 2.2, 18]}, "c": {"300 K": [0.017, 0.17, 1.8, 20], "600 K": [0.018, 0.18, 1.8, 18], "900 K": [0.017, 0.17, 1.7, 16]}}, "fermi_level_below_the_valence_band_top_eV": {"300 K": [-0.12, -0.06, 0.0, 0.12], "600 K": [-0.3, -0.18, -0.06, 0.1], "900 K": [-0.5, -0.33, -0.14, 0.07]}, "conductivity_mass_in_electron_masses": {"300 K": [1.1, 1.1, 1.1, 1.3], "600 K": [1.3, 1.3, 1.3, 1.5], "900 K": [1.5, 1.5, 1.5, 1.7]}, "seebeck_mass_in_electron_masses": {"300 K": [2.7, 2.7, 2.7, 2.4], "600 K": [2.5, 2.5, 2.5, 2.3], "900 K": [2.3, 2.3, 2.3, 2.1]}, "highest_power_factor_over_relaxation_time_1e10_W_per_m_K2_s": {"300 K": 16, "600 K": 32, "900 K": 41}, "doping_at_that_power_factor_per_cm3": {"300 K": 3e+20, "600 K": 5e+20, "900 K": 7e+20}, "seebeck_coefficient_at_that_power_factor_microvolt_per_K": {"300 K": 153, "600 K": 168, "900 K": 182}, "gap_of_these_bands_eV": 3.64}, "structure": {"cell": {"a": 6.204, "b": 10.927, "c": 10.959}, "sites": [["Sr", "4a", 0, 0, 0.25], ["Al", "8l", 0.001, 0.2591, 0], ["Se", "8k", 0.25, 0.25, 0.1672], ["Se", "8l", 0.2365, 0.9167, 0]], "relaxed_in": "r²SCAN+rVV10", "starting_structure": "a calculated one from the Materials Project"}, "ground_state": {"method": "r²SCAN+rVV10", "program": "dft", "energy_above_hull_meV_per_atom": 0, "magnetic_order": "none"}, "notes_on_the_results": {"notes": ["The bands have a gap of 3.64 eV, against a gap of 3.68 eV without spin–orbit coupling.", "Within 0.3 eV of their top, the valence bands have maxima at Γ (one valley), at the zone-boundary point k = (0, 0, 0.5) (one valley), at Γ (one valley, 0.04 eV lower), at Γ (one valley, 0.08 eV lower) and further off at other points. Here k is in the reciprocal axes of the conventional cell. Valleys with a barrier of under 15 meV between them count as one. Where two bands cross, the interpolation can make the crossing look like a valley.", "The sums count the calculated bands' states within 1.2 eV of the band edges, with BoltzTraP2's limit on the Fermi function's argument (fd._FD_XMAX) set to 60. For the second set, our script finds the mean squared velocity at each energy in bins of 0.005 meV, on up to eight randomly shifted k-meshes.", "BoltzTraP2 interpolated the bands from 519 k-points that symmetry leaves distinct, and misses further points near the edges by about 1 meV. The crystal's lattice planes lie up to 11.0 Å apart, so each k-point near a band edge was put on a line of 12 across the zone, at right angles to those planes. As a check, the sums were repeated with lines of half as many, and with a Fourier series that is smoother from one line to the next, each time with other random shifts. That changes the given tables of Seebeck coefficients and conductivities by 1% or less, with a coefficient's size taken as at least 86 μV/K and at most 500."]}, "run_times": {"this_property": ["r²SCAN single point, 2 runs (14 atoms): 10 s (32 k-points) and 17 s (108 k-points) on 4 vCPUs (AMD EPYC).", "r²SCAN single point with band energies (14 atoms, 32 k-points, bands at 57 k-points): 11 s on 16 vCPUs (AMD EPYC).", "r²SCAN single point with band energies (14 atoms, 32 k-points, bands at 26 k-points): 15 s on 4 vCPUs (AMD EPYC).", "r²SCAN+SOC single point with band energies, 5 runs (14 atoms, 32 k-points): from 27 s (bands at 26 k-points) to 3.5 min (bands at 141 k-points) on 16 vCPUs, summing to 8.4 min.", "BoltzTraP2, band interpolation and Boltzmann transport, 3 runs (14 atoms, 16 bands): from 17 s to 22 s (both of those: 519 irreducible k-points) on 4 vCPUs (Intel Xeon), summing to 58 s.", "BoltzTraP2, band interpolation and search for valleys (14 atoms, 16 bands, 243 irreducible k-points): 2 s on 4 vCPUs (Intel Xeon).", "Together these used 2.4 vCPU-hours."]}}